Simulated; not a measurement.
{"formula": "Sr5Ga6O14", "space_group": "P2_1/c", "property": "point defect", "of": {"defect": "Ga on Sr's site", "site": ["Sr", "4e", 0.1593, 0.09, 0.469]}, "method": {"name": "HSE06 supercell at one k-point, with the atoms held where r²SCAN left them after a search in PBEsol, and corrected for its size", "program": "VASP 6.6.1, with our DFT code for the band gap and the permittivities, and pydefect 0.10.1 for the correction", "known_error": "This sort of defect wasn't checked systematically, but donors' levels deeper than 0.1 eV were 0.3 eV from measured ones on average, and anion vacancies' 0.5 eV."}, "notes": ["The remaining notes are on the crystal's structure and ground state.", "The measured crystal that matches it was made under high pressure, and may be only metastable at normal pressure.", "The gap in r²SCAN is typically 20 to 30% too narrow, by our tests."], "caution": "Some of these results are doubtful; see the notes after them.", "values": {"host_band_gap_eV": 4.76, "stable_charges": [1, 0, -1], "transition_levels": [{"charges": "+1/0", "above_valence_band_eV": 3.01, "below_conduction_band_eV": 1.76}, {"charges": "0/-1", "above_valence_band_eV": 3.24, "below_conduction_band_eV": 1.52}]}, "structure": {"cell": {"a": 8.156, "b": 8.191, "c": 10.894, "beta": 92.33}, "sites": [["Sr", "2a", 0, 0, 0], ["Sr", "4e", 0.1593, 0.09, 0.469], ["Sr", "4e", 0.4083, 0.7477, 0.0026], ["Ga", "4e", 0.1043, 0.7287, 0.7394], ["Ga", "4e", 0.2688, 0.0862, 0.753], ["Ga", "4e", 0.3867, 0.0598, 0.2122], ["O", "4e", 0.1015, 0.1816, 0.8377], ["O", "4e", 0.1058, 0.7208, 0.9056], ["O", "4e", 0.1633, 0.5774, 0.1618], ["O", "4e", 0.228, 0.5819, 0.6515], ["O", "4e", 0.3369, 0.2381, 0.6387], ["O", "4e", 0.4133, 0.0586, 0.3771], ["O", "4e", 0.4243, 0.0104, 0.8654]], "relaxed_in": "r²SCAN", "starting_structure": "a measured one from the Crystallography Open Database"}, "ground_state": {"method": "r²SCAN", "program": "our DFT code", "energy_above_hull_meV_per_atom": 4, "magnetic_order": "none"}, "notes_on_the_results": {"notes": ["Charges from +1 to −1 were calculated, in a supercell of 100 atoms whose images lie 11.6 Å apart. There, at one mean-value k-point, away from Γ, VASP relaxed eleven defect structures with PBEsol, and then, with r²SCAN, the best at each charge that the defect held. A relaxation stops, often at its first step in the second functional, once it is predicted to gain under 4 meV more in the first or 8 meV in the second, and that gain is counted. One that runs out of steps may have up to 50 meV left. The size correction (after Kumagai and Oba) uses a static permittivity of 8.2 to 12.2 by axis. Of three sites it is on the one that is lowest at a charge of +1, by 0.63 and 1.12 eV in PBEsol. Its other charges were started only there, and on another site its levels may differ.", "VASP then ran HSE06 on three of the defect's structures and on the perfect cell, with the atoms held. Those are the states that were stable in r²SCAN or might become so, and the hybrid hasn't tested any other charge. The valence-band top is the perfect cell's highest level, moved by r²SCAN's step from its k-point to the true top, and the gap of 4.8 eV is HSE06's by our DFT code.", "As the Fermi level rises through the gap, the defect's charge goes from +1 to 0, then −1. (+1/0) lies 3.01 eV above the valence-band top and 1.76 eV below the conduction-band bottom. (0/−1) lies 3.24 eV above the valence-band top and 1.52 eV below the conduction-band bottom.", "Counting from the valence-band top, the study from r²SCAN's energies, in the same gap, has (+1/0) at 2.96 eV; (0/−1) at 3.25 eV.", "At a charge of +1, it has 5 O at 1.86 to 2.18 Å, where Sr had 6 O at 2.35 to 2.82 Å (of which 1 O is now 3.43 Å away), and lies 0.5 Å off the site. At a charge of 0, with one unpaired electron and 51% of the atoms' spin on one Ga, it has 3 O at 1.87 to 2.05 Å, where Sr had 6 O at 2.35 to 2.82 Å (of which 3 O are now 2.79 to 3.31 Å away), and lies 0.6 Å off the site. At a charge of −1, it has 3 O at 1.94 to 2.51 Å, where Sr had 6 O at 2.35 to 2.82 Å (of which 3 O are now 2.94 to 3.36 Å away), and lies 0.5 Å off the site.", "Places off the site weren't searched at a charge of +1, and so small an ion may lie lower at one. Only the nearest neighbours are listed, so longer bonds may be left out.", "The charge 0 is stable by only 0.12 eV, which is within this method's error, so it may not be stable at all. HSE06 often makes so wide a gap too narrow, by a few tenths of an eV or, in the widest, by over 2 eV, so levels may lie further from one edge or both than is given, and one just inside the true gap may be missed."]}, "run_times": {"this_property": ["Our DFT code, r²SCAN single point (50 atoms, 18 k-points): 12 s on 16 vCPUs (AMD EPYC).", "Our DFT code, HSE06 single point with band energies (50 atoms, 8 k-points, bands at 1 k-point): 2.8 min on 32 vCPUs (AMD EPYC).", "Our DFT code, r²SCAN single point with band energies (50 atoms, 36 k-points, bands at 4 k-points): 19 s on 16 vCPUs (AMD EPYC).", "Our DFT code, r²SCAN DFPT Γ-point phonons, permittivity and Born charges with their ground state (50 atoms, 18 k-points, further k-points of its own for the field's response): 5.1 min on 16 vCPUs (AMD EPYC).", "pydefect, finite-size charge corrections, 12 runs: 2 to 3 s each on 4 vCPUs, summing to 26 s.", "Its runs, timed or not, include those on the perfect crystal, and the semilocal search for the defect's structures."]}}